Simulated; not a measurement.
{"formula": "SrZrPd2Sb2", "space_group": "P-3m1", "property": "plasma frequency and Fermi velocity", "method": {"name": "r²SCAN", "program": "The DFT code and BoltzTraP2 26.3.1", "known_error": "In our tests on 28 metals, its plasma frequencies missed the measured ones by 13% in the median and were mostly too high, most of all in the magnets Fe and FeSn, at 1.7 and 2.6 times the measured."}, "notes": ["BoltzTraP2 interpolated the bands from 202 irreducible k-points. The sums over the Fermi surface are at 300 K, without spin–orbit coupling. The plasma frequency is Drude's, unscreened. All electrons are taken to have one mean free path λ, which isn't calculated. Correlations that make electrons heavier are left out."], "structure": {"cell": {"a": 4.553, "c": 7.91}, "sites": [["Sr", "1a", 0, 0, 0], ["Zr", "1b", 0, 0, 0.5], ["Pd", "2d", "1/3", "2/3", 0.3523], ["Sb", "2d", "1/3", "2/3", 0.7318]], "relaxed_in": "r²SCAN", "starting_structure": "a calculated one from the Alexandria database"}, "values": {"plasma_frequency_eV": 2.31, "rms_fermi_velocity_1e5_m_per_s": 3.14, "resistivity_times_mean_free_path_1e-16_ohm_m2": 34.4, "lowest_plasma_frequency_eV": 1.17, "highest_plasma_frequency_eV": 2.71, "resistivity_times_mean_free_path_along_best_axis_1e-16_ohm_m2": 25.8, "resistivity_times_mean_free_path_along_worst_axis_1e-16_ohm_m2": 102}, "ground_state": {"method": "r²SCAN", "program": "dft", "energy_above_hull_meV_per_atom": 8, "magnetic_order": "none"}, "notes_on_the_results": {"notes": ["The plasma frequency is 2.71 eV in the ab plane and 1.17 along c, with a root mean square of 2.31. On their own k-mesh, these sums have 0.49 states per eV and atom at the Fermi level.", "The resistivity times λ is 25.8 × 10⁻¹⁶ Ω m² in the ab plane and 102 along c, with a harmonic mean of 34.4."]}, "run_times": {"this_property": ["r²SCAN single point with band energies, 2 runs (6 atoms, 375 k-points): 16 s (bands at 72 k-points) and 22 s (bands at 202 k-points) on 4 vCPUs (AMD EPYC).", "r²SCAN single point with band energies (6 atoms, 375 k-points, bands at 320 k-points): 9 s on 16 vCPUs (AMD EPYC).", "BoltzTraP2, band interpolation and Boltzmann transport, 2 runs (6 atoms, 4 bands): 3 s (72 irreducible k-points) and 3 s (202 irreducible k-points) on 4 vCPUs (Intel Xeon).", "Together these used 5.3 vCPU-minutes."]}}